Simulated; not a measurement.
{"formula": "BaYBr5", "space_group": "C2/c", "property": "relaxed structure and formation energy", "method": {"name": "r²SCAN+rVV10", "program": "dft"}, "notes": ["The hull is built from a list of measured and predicted phases of these elements, in the same method. Most of those were relaxed by a learned potential and then loosely by DFT, which in a few left the potential's cell as it was.", "In our tests the cohesive energies of 22 transition metals missed by 0.4 eV per atom on average, and a compound carries its elements' errors in proportion.", "A label such as Br1 counts that element's sites, in the structure's order.", "The formation energy is relative to bcc Ba, hcp Y (ferromagnetic in r²SCAN+rVV10, unlike the real metal; the moments lower that metal by about 40 meV per Y atom) and solid Br₂.", "The gap of a halide in r²SCAN+rVV10 is typically 25 to 35% too narrow, by our tests."], "caution": "Some of these results are doubtful; see the notes after them.", "values": {"formation_energy_eV_per_atom": -2.227, "energy_above_hull_meV_per_atom": 85, "cohesive_energy_eV_per_atom": 4.22, "band_gap_eV": 3.85, "gap_is_direct": false, "least_direct_gap_eV": 3.88, "density_g_per_cm3": 4.26, "volume_Å3_per_atom": 34.81, "magnetic_order": "none", "dimensions_of_bonding": 3, "is_polar": false, "nearest_neighbours_Å": {"Y–Br": 2.73, "Ba–Br": 3.24}, "neighbours": {"Ba": "7 Br at 3.24 to 3.51 Å", "Y": "6 Br (2 at 2.73, 2 at 2.78 and 2 at 2.84 Å) [YBr₆ octahedron, angles 84 to 96°]", "Br1": "2 Y at 2.84 Å (161° apart) and 1 Ba at 3.33 Å", "Br2": "1 Y at 2.78 Å and 2 Ba at 3.24 and 3.51 Å", "Br3": "1 Y at 2.73 Å and 1 Ba at 3.28 Å"}, "lowest_mixture_of_other_formulas": [{"formula": "YBr3", "space_group": "C2/m", "share_of_atoms": 0.571, "formation_energy_eV_per_atom": -2.13, "structure_is_from": "the Materials Project"}, {"formula": "BaBr2", "space_group": "Pnma", "share_of_atoms": 0.429, "formation_energy_eV_per_atom": -2.556, "structure_is_from": "the Materials Project"}], "energy_above_that_mixture_meV_per_atom": 85}, "structure": {"cell": {"a": 11.865, "b": 7.919, "c": 11.216, "beta": 112.33}, "sites": [["Ba", "4e", 0, 0.4811, 0.25], ["Y", "4a", 0, 0, 0], ["Br", "4e", 0, 0.0604, 0.25], ["Br", "8f", 0.1066, 0.317, 1.0218], ["Br", "8f", 0.2177, 0.1556, 0.6309]], "relaxed_in": "r²SCAN+rVV10", "before_relaxation": {"source": "a calculated one from the Materials Project", "space_group": "C2/c", "cell": {"a": 13.127, "b": 9.265, "c": 11.058, "beta": 115.43}, "sites": [["Ba", "4e", 0, 0.4439, 0.25], ["Y", "4a", 0, 0, 0], ["Br", "4e", 0, 0.0777, 0.25], ["Br", "8f", 0.0132, 0.3011, 0.9707], ["Br", "8f", 0.2316, 0.0213, 0.6211]]}}, "notes_on_the_results": {"notes": ["DFT reaches this structure both by itself and after a learned potential has taken the relaxation's first steps. No distortion of lower symmetry was looked for, except any that an order of spins or orbitals brings, so the crystal may be unstable against one.", "The crystal's relaxation moved far from the starting structure.", "Through its 7 Br, Ba shares edges with 2 Ba and 2 Y, and corners with 4 Y. Through its 6 Br, Y shares edges with 2 Ba, and corners with 4 Ba and 2 Y (Y–Br–Y 161°).", "Another structure of this formula, one from the Materials Project in space group C2/c too but with its atoms arranged differently, lies 71 meV per atom below the crystal. That structure has a formation energy of −2.298 eV per atom and 29.8 Å³ per atom, and is listed with 14 atoms in its primitive cell. On its own mesh of k-points, that structure's gap is 3.5 eV in r²SCAN+rVV10.", "No moments survive from a start with parallel spins.", "The band gap is indirect, from a point near k = (0.12, 0, 0.3) to the zone-boundary point k = (0.5, 0.5, 0). The least direct gap lies at the zone-boundary point k = (0.5, 0.5, 0). Here k is in the reciprocal axes of the conventional cell."], "on_the_method": {"known_error": "On compounds with a large volume per atom in our tests, it missed measured formation enthalpies by 0.06 eV per atom and volumes by 1.7% on average. Its competing phases and elements may have used any of our builds. Put on one zero, their energies agreed within 0.13 meV per atom in nine of ten, but about one magnetic run in fifty ended in another state."}}, "run_times": {"relaxation_and_ground_state": ["The learned potential PET-MAD, first guess at the structure, which DFT may not use (14 atoms): 21 s on 4 vCPUs (Intel Xeon).", "r²SCAN+rVV10 single point, 2 runs (14 atoms, 18 k-points, spin-polarised): 34 to 37 s each on 4 vCPUs (Intel Xeon).", "r²SCAN+rVV10 single point (14 atoms, 96 k-points): 10 s on 16 vCPUs (Intel Xeon).", "r²SCAN+rVV10 relaxation, 4 runs (14 atoms): from 6 s (24 k-points, 2 steps) to 15 s (12 k-points, 8 steps) on 16 vCPUs (Intel Xeon), summing to 45 s.", "r²SCAN+rVV10 single point with band energies, 3 runs (14 atoms, 24 k-points): from 9 s (bands at 15 k-points) to 18 s (bands at 53 k-points) on 16 vCPUs (Intel Xeon), summing to 41 s.", "Together these used 32 vCPU-minutes."]}}